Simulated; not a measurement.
{"material": "5 layers of InSe, stacked as AbbA BccB AbbA CaaC AbbA", "series": ["5 layers of InSe: the stacking changes"], "method": "Plane-wave PAW DFT in VASP, with static nuclei and a dipole correction, for a free-standing stack. It's relaxed in r²SCAN+rVV10 at 380 eV and 9×9 k-points, and again in each of rev-vdW-DF2, optB86b-vdW and LDA, on that method's own lattice. The lattice is the lone layer's. HSE06-D3(BJ) gives single points on the r²SCAN+rVV10 structures, at 350 eV and 6×6 k-points. Levels are generalised Kohn–Sham ones, on the mesh and the lines of symmetry, or for HSE06 on its mesh and at the main method's edges and valleys. Spin–orbit coupling is left out unless it's named, and starts with spin were tried in r²SCAN+rVV10. Each layer's type of structure is assumed, and it may never have been made in that form. The stacking is chosen, and keeps its threefold symmetry. It needn't be the lowest. The FFT grids are set by hand, so that compared runs share them, and VASP warns wherever one is under its accurate size.", "definitions": "A stacking's letters are its planes' sites from the bottom, with capitals for the anions and a space between layers. Two layers are parallel if the sites run the same way from the first plane of each to its second. The binding energy is against the layers alone on the same lattice, per area of one interface, and a spacing is between the facing planes of atoms. The potential's step is the electrostatic potential in the vacuum above less that below, and so is positive where the dipole points up. An electron's vacuum level is that much higher below than above. The polarisation is the dipole per area, which is ε₀ times the step. The moved electrons are those that cross the middle of a gap as the layers are put together.", "known_errors": ["Against measurements, r²SCAN+rVV10's mean absolute error, as a share of their mean, is 16% for the steps of BN's and four dichalcogenides' parallel stacks of 2 to 6 layers (chiefly Wang et al., arXiv:2108.07659, and Cao et al., arXiv:2407.20303; 14 values, mostly too low; 18% in changes between like cases, with 13 of 16 the right way; mark met); 0.3% for hexagonal layers' lattice constants, against their bulk crystals' (11 values, mostly too high; 2.2% in changes between like cases, with 53 of 53 the right way; mark met); 1.6% for the distances between layers' middles, against their bulk crystals' (13 values, mostly too high; 3.4% in changes between like cases, with 67 of 67 the right way; mark met). The marks are our own, and were set beforehand.", "r²SCAN+rVV10's steps are 10% off measured ones in bilayers and 20% in thicker stacks, for BN and dichalcogenides. It puts MoS₂'s above those of WS₂, MoSe₂ and WSe₂, where the one study of all four puts it lowest.", "The LDA has no long-range dispersion. Its binding energies in an early sample of bilayers differ from r²SCAN+rVV10's by 34% (144 cases, mostly below, and 50% at worst).", "Band edges and gaps weren't checked against measurements. These methods' gaps, HSE06's included, are usually under a free layer's quasiparticle gap."], "layers": [{"layer": "InSe", "structure": "of GaSe's type", "r²SCAN+rVV10": {"own_lattice_constant_A": 4.005, "strain_percent": 0.0, "size_of_its_own_step_V": 0.0}}], "each_layer_against_the_one_below": ["parallel", "parallel", "parallel", "parallel"], "lattice_constant_A": {"r²SCAN+rVV10": 4.005, "rev-vdW-DF2": 4.035, "optB86b-vdW": 4.022, "LDA": 3.951}, "binding_energy_meV_per_A2": {"r²SCAN+rVV10": 14.89, "LDA": 10.19}, "spacings_from_the_bottom_A": {"r²SCAN+rVV10": [3.122, 3.113, 3.114, 3.125], "rev-vdW-DF2": [3.01, 3.007, 3.008, 3.012], "optB86b-vdW": [3.012, 3.01, 3.011, 3.013], "LDA": [2.869, 2.87, 2.872, 2.871]}, "potential's_step_mV": {"r²SCAN+rVV10": -0.5, "rev-vdW-DF2": -2.2, "optB86b-vdW": -2.0, "LDA": -2.8, "HSE06-D3(BJ)": -0.6}, "methods_agree_on_its_sign": "too small to tell in some", "polarisation_pC_per_m": {"r²SCAN+rVV10": -0.004, "rev-vdW-DF2": -0.019, "optB86b-vdW": -0.018, "LDA": -0.025, "HSE06-D3(BJ)": -0.005}, "rise_of_the_mean_potential_at_the_atoms_from_each_layer_to_the_next_mV": {"r²SCAN+rVV10": [12.1, 2.8, 0.7, -16.6], "rev-vdW-DF2": [10.3, 12.4, 7.4, -32.5], "rev-vdW-DF2 with spin–orbit coupling": [10.2, 12.7, 7.6, -32.9], "optB86b-vdW": [9.2, 11.9, 7.8, -31.0], "LDA": [2.8, 18.5, 13.4, -38.6], "HSE06": [13.5, 0.9, -1.0, -14.0]}, "electrons_moved_up_across_each_gap_1e12_per_cm2": {"r²SCAN+rVV10": [0.22, -0.34, -0.31, 0.46]}, "gap_eV": {"r²SCAN+rVV10": 1.096, "rev-vdW-DF2": 0.519, "rev-vdW-DF2 with spin–orbit coupling": 0.501, "optB86b-vdW": 0.596, "LDA": 0.59, "HSE06": 1.426}, "valence_and_conduction_edges_against_the_vacuum_above_eV": {"r²SCAN+rVV10": [-5.673, -4.577], "rev-vdW-DF2": [-5.587, -5.067], "rev-vdW-DF2 with spin–orbit coupling": [-5.559, -5.058], "optB86b-vdW": [-5.561, -4.965], "LDA": [-5.493, -4.903], "HSE06": [-5.877, -4.451]}, "their_places": {"r²SCAN+rVV10": ["0.09 of the way from Γ to M, with 10%, 23%, 31%, 25% and 10% on the layers from the bottom", "Γ, with 15%, 25%, 27%, 21% and 13% on the layers from the bottom"], "rev-vdW-DF2 with spin–orbit coupling": ["0.12 of the way from Γ to K, with 12%, 24%, 30%, 24% and 11% on the layers from the bottom", "Γ, with 18%, 23%, 22%, 20% and 17% on the layers from the bottom"], "HSE06": ["0.09 of the way from Γ to M, with 9%, 23%, 32%, 26% and 10% on the layers from the bottom", "Γ, with 14%, 25%, 27%, 21% and 12% on the layers from the bottom"]}, "r²SCAN+rVV10_structure": {"cell_A": [[3.4685, -2.0026, 0.0], [3.4685, 2.0026, 0.0], [0.0, 0.0, 54.0]], "fractional_positions": {"Se": "0.0000 0.0000 0.1370; 0.0000 0.0000 0.2360; 0.3333 0.3333 0.2939; 0.3333 0.3333 0.3928; 0.0000 0.0000 0.4505; 0.0000 0.0000 0.5495; 0.6667 0.6667 0.6071; 0.6667 0.6667 0.7061; 0.0000 0.0000 0.7640; 0.0000 0.0000 0.8630", "In": "0.3333 0.3333 0.1607; 0.3333 0.3333 0.2123; 0.6667 0.6667 0.3175; 0.6667 0.6667 0.3692; 0.3333 0.3333 0.4742; 0.3333 0.3333 0.5258; 0.0000 0.0000 0.6308; 0.0000 0.0000 0.6824; 0.3333 0.3333 0.7877; 0.3333 0.3333 0.8393"}}, "run_times": ["r²SCAN+rVV10 relaxation in VASP, 3 runs (4 atoms): 139 to 314 s each on 8 vCPUs (AMD EPYC, Intel Xeon).", "r²SCAN+rVV10 relaxation in VASP (20 atoms): 1,348 s on 32 vCPUs (AMD EPYC).", "r²SCAN+rVV10 single point and bands in VASP (20 atoms): 1,659 s on 32 vCPUs (Intel Xeon).", "rev-vdW-DF2 relaxation in VASP, 2 runs (4 atoms): 170 to 180 s each on 8 vCPUs (AMD EPYC, Intel Xeon).", "rev-vdW-DF2 relaxation in VASP (20 atoms): 933 s on 16 vCPUs (AMD EPYC).", "rev-vdW-DF2 single point and bands in VASP (20 atoms): 426 s on 32 vCPUs (Intel Xeon).", "rev-vdW-DF2 single point and bands with spin–orbit coupling in VASP (20 atoms): 2,339 s on 32 vCPUs (AMD EPYC).", "optB86b-vdW relaxation in VASP, 2 runs (4 atoms): 99 to 178 s each on 8 vCPUs (AMD EPYC, Intel Xeon).", "optB86b-vdW relaxation in VASP (20 atoms): 910 s on 16 vCPUs (AMD EPYC).", "optB86b-vdW single point and bands in VASP (20 atoms): 544 s on 32 vCPUs (AMD EPYC).", "LDA relaxation in VASP, 2 runs (4 atoms): 37 to 49 s each on 8 vCPUs (AMD EPYC, Intel Xeon).", "LDA relaxation in VASP (20 atoms): 604 s on 16 vCPUs (Intel Xeon).", "LDA single point and bands in VASP (20 atoms): 448 s on 32 vCPUs (AMD EPYC).", "r²SCAN+rVV10 single points with spin in VASP (20 atoms): 1,807 s on 32 vCPUs (AMD EPYC).", "r²SCAN+rVV10 single points of the layers, together and alone, in VASP (20 atoms): 752 s on 32 vCPUs (AMD EPYC).", "HSE06-D3(BJ) single point in VASP (20 atoms): 3,851 s on 32 vCPUs (Intel Xeon)."]}